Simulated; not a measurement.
{"formula": "TlCuMnTe2Se", "space_group": "P2_1/m", "property": "relaxed structure and formation energy", "method": {"name": "r²SCAN+rVV10", "program": "our DFT code"}, "notes": ["The values with spin–orbit coupling rest on a further run, with no atom moved and the spins started along c. All the others leave it out. In our tests on six compounds, our DFT code and VASP differed by 0.01 eV per atom on average in the coupling's effect on the formation energy.", "The hull is built from a list of measured and predicted phases of these elements, in the same method. Most of those were relaxed by a learned potential and then loosely by DFT, which in a few left the potential's cell as it was.", "In our tests the cohesive energies of 22 transition metals missed by 0.4 eV per atom on average, and a compound carries its elements' errors in proportion.", "Without spin–orbit coupling, which lowers free atoms of Tl, Pb, Bi and Po, the cohesive energy is too high.", "The states at the Fermi level are averaged over about 0.1 eV.", "A label such as Te1 counts that element's sites, in the structure's order.", "Our list of phases has no other structure of this formula, so none was compared.", "Without a U, r²SCAN+rVV10 can turn an insulating sulfide or selenide with moments into a metal, as r²SCAN did GaV₄S₈ in our tests, though most such metals had no gap in HSE06 either.", "r²SCAN+rVV10 can give a metal moments that are too large, or that the real one lacks, and can choose the wrong order."], "values": {"formation_energy_eV_per_atom": -0.39, "energy_above_hull_meV_per_atom": 44, "cohesive_energy_eV_per_atom": 3.33, "band_gap_eV": 0.0, "states_at_fermi_level_per_eV_per_atom": 0.37, "unenhanced_sommerfeld_coefficient_mJ_per_K2_per_mol_of_atoms": 0.88, "density_g_per_cm3": 7.29, "volume_Å3_per_atom": 24.95, "magnetic_order": "ferromagnetic", "kind_of_order_is_decided_in_this_method": true, "net_moment_μB_per_formula_unit": 3.33, "formation_energy_with_spin_orbit_eV_per_atom": -0.37, "band_gap_with_spin_orbit_eV": 0.0, "states_at_fermi_level_with_spin_orbit_per_eV_per_atom": 0.37, "dimensions_of_bonding": 3, "is_polar": false, "nearest_neighbours_Å": {"Mn–Se": 2.52, "Cu–Cu": 2.59, "Cu–Te": 2.59, "Tl–Se": 3.16}, "neighbours": {"Tl": "2 Se at 3.16 Å and 5 Te (2 at 3.41, 2 at 3.48 and 1 at 3.65 Å) [1 more Te at 3.86 Å]", "Cu": "2 Cu at 2.59 Å and 4 Te (2 at 2.59 and 2 at 2.61 Å) [CuTe₄ tetrahedron, angles 98 to 120°]", "Mn": "3 Se (1 at 2.52 and 2 at 2.58 Å) and 3 Te (2 at 2.75 and 1 at 2.77 Å) [MnSe₃Te₃ octahedron, angles 85 to 98°]", "Te1": "1 Cu at 2.61 Å, 2 Mn at 2.75 Å and 3 Tl (2 at 3.41 and 1 at 3.65 Å)", "Te2": "3 Cu (2 at 2.59 and 1 at 2.61 Å), 1 Mn at 2.77 Å and 2 Tl at 3.48 Å", "Se": "3 Mn (1 at 2.52 and 2 at 2.58 Å) and 2 Tl at 3.16 Å"}, "shortest_distances_of_other_pairs_Å": {"Cu–Mn": 3.4, "Mn–Mn": 3.77, "Tl–Tl": 3.91, "Tl–Cu": 3.98}, "lowest_mixture_of_other_formulas": [{"formula": "TlCu2Te2", "space_group": "I4/mmm", "share_of_atoms": 0.417, "formation_energy_eV_per_atom": -0.184, "structure_is_from": "the Materials Project"}, {"formula": "MnSe", "space_group": "P6_3/mmc", "share_of_atoms": 0.333, "formation_energy_eV_per_atom": -0.93, "structure_is_from": "the Materials Project"}, {"formula": "Tl2Te3", "space_group": "C2/c", "share_of_atoms": 0.208, "formation_energy_eV_per_atom": -0.224, "structure_is_from": "the Materials Project"}, {"formula": "Te", "share_of_atoms": 0.042}], "energy_above_that_mixture_meV_per_atom": 44}, "structure": {"cell": {"a": 8.351, "b": 3.913, "c": 9.755, "beta": 110.05}, "sites": [["Tl", "2e", 0.2471, 0.25, 0.2393], ["Cu", "2e", 0.4305, 0.25, 0.9132], ["Mn", "2e", 0.8306, 0.25, 0.3564], ["Te", "2e", 0.3984, 0.25, 0.6373], ["Te", "2e", 0.758, 0.25, 0.0569], ["Se", "2e", 0.9626, 0.25, 0.6312]], "relaxed_in": "r²SCAN+rVV10", "before_relaxation": {"source": "a calculated one from the Open Quantum Materials Database", "space_group": "P2_1/m", "cell": {"a": 8.403, "b": 3.877, "c": 10.094, "beta": 112.32}, "sites": [["Tl", "2e", 0.2267, 0.25, 0.2234], ["Cu", "2e", 0.431, 0.25, 0.9045], ["Mn", "2e", 0.8257, 0.25, 0.3548], ["Te", "2e", 0.4001, 0.25, 0.6374], ["Te", "2e", 0.7632, 0.25, 0.0669], ["Se", "2e", 0.9651, 0.25, 0.6225]]}}, "notes_on_the_results": {"notes": ["DFT reaches this structure both by itself and after a learned potential has taken the relaxation's first steps. No distortion of lower symmetry was looked for, except any that an order of spins or orbitals brings, so the crystal may be unstable against one.", "Through its 5 Te and 2 Se, Tl shares faces with 2 Tl, edges with 2 Tl, 3 Cu and 4 Mn, and corners with 3 Cu and 6 Mn. Through its 4 Te, Cu shares edges with 3 Tl, 2 Cu and 2 Mn, and corners with 3 Tl, 2 Cu (Cu–Te–Cu 98°) and 1 Mn. Through its 3 Te and 3 Se, Mn shares edges with 4 Tl, 2 Cu and 4 Mn, and corners with 6 Tl and 1 Cu.", "The formation energy is relative to hcp Tl, fcc Cu, antiferromagnetic δ-Mn (lower in r²SCAN+rVV10 than its usual form), trigonal Te and trigonal Se."], "on_the_method": {"known_error": "On compounds with a large volume per atom in our tests, it missed measured formation enthalpies by 0.06 eV per atom and volumes by 1.7% on average. Its competing phases and elements may have used any of our builds. Put on one zero, their energies agreed within 0.13 meV per atom in nine of ten, but about one magnetic run in fifty ended in another state."}}, "run_times": {"relaxation_and_ground_state": ["The learned potential PET-OMat, first guess at the structure, which DFT may not use (12 atoms): 12 s on 4 vCPUs (AMD EPYC).", "Our DFT code, r²SCAN+rVV10 single point, 2 runs (12 atoms, 36 k-points, spin-polarised): 31 to 33 s each on 4 vCPUs (Intel Xeon).", "Our DFT code, r²SCAN+rVV10 single point, 13 runs (spin-polarised, light settings): from 18 s (12 atoms, 168 k-points) to 1.9 min (24 atoms, 80 k-points) on 16 vCPUs (Intel Xeon), summing to 13 min.", "Our DFT code, r²SCAN+rVV10 relaxation, 5 runs (spin-polarised): from 28 s (12 atoms, 60 k-points, 5 steps) to 1.7 min (24 atoms, 160 k-points, 4 steps) on 16 vCPUs (Intel Xeon), summing to 5.3 min.", "Our DFT code, r²SCAN+rVV10 single point with band energies (12 atoms, 320 k-points, bands at 234 k-points, spin-polarised): 79 s on 16 vCPUs (Intel Xeon).", "Our DFT code, r²SCAN+rVV10 single point with density of states (12 atoms, 70 k-points, 560-point k-mesh for the density of states, spin-polarised): 35 s on 16 vCPUs (Intel Xeon).", "Our DFT code, r²SCAN+rVV10+SOC single point with density of states (12 atoms, 70 k-points, 560-point k-mesh for the density of states): 2.5 min on 16 vCPUs (Intel Xeon).", "Together these used 6.1 vCPU-hours."]}}